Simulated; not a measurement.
{"formula": "V5Sb", "space_group": "Cmmm", "property": "electric field gradients and quadrupole couplings", "method": {"name": "r²SCAN", "program": "dft", "known_error": "In our tests on 74 crystals, none a known magnet or with a U, 83 quadrupole couplings lay typically 10% from the measured ones, but small ones can be far off, and in four salts with nearly degenerate d orbitals Fe's Mössbauer splittings were mostly 1.6 to 3 times too large."}, "notes": ["The gradients are for atoms at rest. Vzz is the tensor's principal value of largest size. A coupling is the size of eQVzz/h, for the isotope's tabulated quadrupole moment Q (Stone, IAEA, INDC(NDS)-0833, 2021). A site's number counts its element's sites in the structure's order.", "Spin–orbit coupling is left out, which can move the gradients at and beside Sb. In our tests it moved some heavy elements' by next to nothing, and Bi's in Bi₂Se₃ by over half.", "The gradients are those of the magnetic state, whose order, uneven filling of the orbitals or slight distortion can give a site a gradient or an asymmetry that the structure's symmetry forbids. Where it makes a site's atoms differ, the largest is given. An NQR line leaves out the hyperfine field of that order, which would split it."], "caution": "Some of these results are doubtful; see the notes after them.", "structure": {"cell": {"a": 4.269, "b": 12.481, "c": 3.265}, "sites": [["V", "2a", 0, 0, 0], ["V", "4i", 0, 0.322, 0], ["V", "4j", 0, 0.163, 0.5], ["Sb", "2c", 0.5, 0, 0.5]], "relaxed_in": "r²SCAN", "starting_structure": "a calculated one from the Alexandria database"}, "values": {"sites": {"V1": {"Vzz_1e21_V_per_m2": -5.03, "asymmetry": 0.14, "isotope": "51V", "quadrupole_coupling_size_MHz": 6.33, "highest_NQR_line_MHz": 1.35}, "V2": {"Vzz_1e21_V_per_m2": -4.73, "asymmetry": 0.01, "isotope": "51V", "quadrupole_coupling_size_MHz": 5.95, "highest_NQR_line_MHz": 1.27}, "V3": {"Vzz_1e21_V_per_m2": -2.73, "asymmetry": 0.26, "isotope": "51V", "quadrupole_coupling_size_MHz": 3.43, "highest_NQR_line_MHz": 0.731}, "Sb": {"Vzz_1e21_V_per_m2": -4.17, "asymmetry": 0.53, "Vzz_axis": "along a", "isotope": "121Sb", "quadrupole_coupling_size_MHz": 54.8, "highest_NQR_line_MHz": 15.6}}}, "ground_state": {"method": "r²SCAN", "program": "dft", "energy_above_hull_meV_per_atom": 83, "magnetic_order": "ferrimagnetic", "kind_of_order_is_decided_in_this_method": false}, "notes_on_the_results": {"notes": ["By Löwdin's projections, Sb's p orbital along the axis of Vzz holds 1.30 electrons, and the two across it 1.24 each on average. These counts move charge from anions to cations, so they compare only between sites with like neighbours, and to about 0.03 electron. In our tests an imbalance of under 0.2 electron followed the gradient poorly.", "At V1, V2 and V3, a coarser mesh of k-points may change the gradient by up to a quarter, or by 0.04 × 10²¹ V/m² where it is small.", "The remaining notes are on the crystal's structure and ground state.", "The magnetic order is undecided, since the lowest states are too close to rank with confidence. DFT often gives a metal weak moments that the real one lacks, so this one's may not be real."]}, "run_times": {"this_property": ["r²SCAN single point with electric field gradients, 2 runs (6 atoms, spin-polarised): 85 s (2,100 k-points) and 2.7 min (4,480 k-points) on 16 vCPUs (Intel Xeon).", "r²SCAN single point (6 atoms, 960 k-points, spin-polarised): 2.0 min on 4 vCPUs (Intel Xeon).", "Together these used 74 vCPU-minutes."]}}